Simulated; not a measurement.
{"formula": "C8H8N2S2", "space_group": "P2_1/c", "property": "effective masses", "method": {"name": "r²SCAN+rVV10 without spin–orbit coupling or phonons, as the bare bands' conductivity masses, averaged over each edge's carriers at 300 K", "program": "The DFT code and BoltzTraP2 26.3.1"}, "notes": ["A carrier's mass is the harmonic mean over directions.", "The distance to the next band is the least at one k-point, among the states within 0.1 eV of the edge.", "The remaining notes are on the crystal's structure and ground state.", "In a crystal of molecules, the gap in r²SCAN+rVV10 was typically 35 to 45% narrower than by G₀W₀ in our tests."], "values": {"electron_mass_mₑ": 4.6, "electron_masses_by_direction_mₑ": {"at 11° from [10−1]": 2.0, "along b": 8.5, "at 26° from the normal to the bc plane": 30}, "electron_density_of_states_mass_mₑ": 6.1, "effective_density_of_conduction_states_at_300_K_per_cm3": 3.8e+20, "conduction_bottom_at": "Γ", "distance_to_the_next_conduction_band_eV": 0.0, "hole_mass_mₑ": 4.9, "hole_masses_by_direction_mₑ": {"along a": 2.0, "normal to the ab plane": 13, "along b": 28}, "hole_density_of_states_mass_mₑ": 5.6, "effective_density_of_valence_states_at_300_K_per_cm3": 3.3e+20, "valence_top_at": "Γ", "distance_to_the_next_valence_band_eV": 0.0}, "structure": {"cell": {"a": 4.089, "b": 13.929, "c": 14.937, "beta": 96.92}, "sites": [["C", "4e", 0.0078, 0.1068, 0.2542], ["C", "4e", 0.0549, 0.1956, 0.7588], ["C", "4e", 0.0832, 0.7435, 0.6736], ["C", "4e", 0.1088, 0.6565, 0.1754], ["C", "4e", 0.1468, 0.1541, 0.1859], ["C", "4e", 0.1712, 0.2458, 0.6886], ["C", "4e", 0.2518, 0.6026, 0.1041], ["C", "4e", 0.2692, 0.0968, 0.1136], ["H", "4e", -0.0002, 0.5294, 0.2483], ["H", "4e", 0.0735, 0.1182, 0.7617], ["H", "4e", 0.1768, 0.7037, 0.6198], ["H", "4e", 0.1687, 0.2045, 0.0212], ["H", "4e", 0.2878, 0.2073, 0.6379], ["H", "4e", 0.3603, 0.1015, 0.9835], ["H", "4e", 0.4309, 0.5001, 0.1947], ["H", "4e", 0.4829, 0.0242, 0.5824], ["N", "4e", 0.2723, 0.1388, 0.0343], ["N", "4e", 0.3848, 0.5181, 0.1282], ["S", "4e", 0.2347, 0.6456, 0.9987], ["S", "4e", 0.4013, 0.5165, 0.6337]], "relaxed_in": "r²SCAN+rVV10", "starting_structure": "a measured one from the Crystallography Open Database"}, "ground_state": {"method": "r²SCAN+rVV10", "program": "dft", "energy_above_hull_meV_per_atom": 162, "magnetic_order": "none"}, "notes_on_the_results": {"notes": ["The remaining notes are on the crystal's structure and ground state.", "Its volume ends 6% smaller than in the measured structure from which it began. The calculation leaves out thermal and zero-point expansion."], "on_the_method": {"known_error": "We have no test on crystals of molecules or on bands as narrow as its electrons' and holes', whose masses depend strongly on the functional, and whose real carriers often hop as small polarons."}}, "run_times": {"this_property": ["r²SCAN+rVV10 single point with band energies, 6 runs (80 atoms, 12 k-points): from 20 s (bands at 28 k-points) to 3.1 min (bands at 320 k-points) on 16 vCPUs (Intel Xeon), summing to 7.9 min.", "BoltzTraP2, band interpolation and Boltzmann transport (80 atoms, 16 bands, 489 irreducible k-points): 10 s on 4 vCPUs (Intel Xeon).", "Together these used 2.1 vCPU-hours."]}}